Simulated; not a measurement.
{"formula": "ZrSnSeS3", "space_group": "Pmn2_1", "property": "band gap under pressure", "method": {"name": "r²SCAN+rVV10, from cells of slightly less and more volume with the shape and atoms relaxed, at 0 K", "program": "dft", "known_error": "In our tests of r²SCAN on nine mostly stiff crystals without moments, the gap's dE/d ln V was on average 1.0 eV from the measured one and its dE/dP 7 meV per GPa, though a soft crystal's error per GPa can be many times that."}, "notes": ["Its molecules, chains or layers are only weakly bound to one another, so the modulus, and any slope per GPa, is rough.", "The slopes leave out spin–orbit coupling, which can change them."], "caution": "The crystal's structure or ground state is in some doubt; see the notes after the results.", "values": {"gap_slope_with_pressure_meV_per_GPa": -136, "gap_slope_with_log_volume_eV": 3.44, "least_direct_gap_slope_with_log_volume_eV": 3.72, "hydrostatic_bulk_modulus_GPa": 25.4}, "structure": {"cell": {"a": 3.7, "b": 6.507, "c": 12.041}, "sites": [["Zr", "2a", 0, 0.0716, 0], ["Sn", "2a", 0, 0.4187, 0.4822], ["Se", "2a", 0, 0.4083, 0.8558], ["S", "2a", 0, 0.0767, 0.3732], ["S", "2a", 0, 0.7301, 0.1083], ["S", "2a", 0, 0.7543, 0.6104]], "relaxed_in": "r²SCAN+rVV10", "starting_structure": "a calculated one from the Open Quantum Materials Database"}, "ground_state": {"method": "r²SCAN+rVV10", "program": "dft", "energy_above_hull_meV_per_atom": 79, "band_gap_eV": 0.32, "band_gap_with_spin_orbit_eV": 0.28, "magnetic_order": "none"}, "notes_on_the_results": {"notes": ["With 1% less and more volume (steps of 0.01 in ln V), and the shape and atoms relaxed, the pressure changes by +0.27 and −0.24 GPa, which is a bulk modulus of 25.4 GPa. Each 1% of volume changes a by 0.09%, b by 0.12% and c by 0.79%.", "The r²SCAN+rVV10 gap changes by −35 meV when squeezed and by +33 meV when stretched, so dE/d ln V is 3.44 eV and dE/dP is −135.5 meV per GPa.", "The least direct gap changes by −38 meV when squeezed and by +36 meV when stretched, so its dE/d ln V is 3.72 eV and its dE/dP is −146.7 meV per GPa.", "The remaining notes are on the crystal's structure and ground state.", "In r²SCAN+rVV10, a gap as narrow as this crystal's is often half the real one, or less."]}, "run_times": {"this_property": ["r²SCAN+rVV10 relaxation in a fixed cell, 6 runs (12 atoms, 150 k-points): from 9 s (1 step) to 36 s (6 steps) on 16 vCPUs (AMD EPYC), summing to 2.2 min.", "r²SCAN+rVV10 single point with band energies, 3 runs (12 atoms, 80 k-points): from 22 s (bands at 24 k-points) to 29 s (bands at 25 k-points) on 4 vCPUs (AMD EPYC), summing to 76 s.", "Together these used 40 vCPU-minutes."]}}